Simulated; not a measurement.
{"material": "amorphous SiO₂/largely crystalline HfO₂ with an oxide layer of 75% Sn and 25% Lu", "family": "dipole layers between amorphous silica and largely crystalline hafnia", "design": {"dopant": "Lu", "codopant": "Sn", "share": 75}, "added_cations_1e14_per_cm2": {"Lu": 1.81, "Sn": 5.44}, "method": "Learned potentials made this structure. NEP89 quenched the two films, and PET-MAD relaxed them, and then, with every mass set to 25 u, melted the middle of the stack at 5000 K, held it at 3200 K for 4.5 ps, cooled it to 1400 K in 9 ps and then to 100 K, and relaxed it. r²SCAN at 500 eV (PAW, Γ point, dipole correction) then relaxed it for up to 12 steps, towards 0.12 eV/Å. Atoms tagged 0 stayed where the potentials put them, and those tagged 2 moved as one body. The undoped stacks' and crystalline oxides' values were calculated beforehand in the DFT code, with the same PAW files. A threshold shift is the vacuum step of a blank, which is the same stack with a layer of HfO₂, less this stack's.", "check_against_measurements": "This method missed its check: for six elements, differences between mean shifts were 0.32 V off, where 0.25 was allowed and predicting no change gives 0.44. That supports a large change's direction, and not its size. The other quantities are unchecked. No measured shift was compared for Lu. No measured shift was compared for Sn.", "limits": "There is no silicon channel, gate metal or fixed charge, and the layer was put at the interface by hand. The potentials have no explicit long-range electrostatics. PET-MAD's energies favour large dipoles more than r²SCAN's do, so it probably exaggerates differences between layers. The slab's free faces can set its gap. The melt's height is fixed by an assumed volume for each oxide, which the added thickness mostly repeats.", "note": "This is one small glass. Its step scatters from glass to glass by 0.6 to 1.2 V, depending on the layer, so only the mean of many is a prediction. A state's shares are as the DFT code divides it among the atoms, and another division would give other shares.", "zero_of_the_shifts": "The blank only adds HfO₂ to HfO₂, which should shift nothing, yet its vacuum step lies 0.26 ± 0.05 V from that of the stack with no layer, for an unknown cause. So the zero of these shifts is unsure by about that much, and those from the blank were mostly more negative than the measured ones. This layer's mean shift is negative from the blank and positive from the stack with no layer, so the calculation doesn't show which way it moves a threshold.", "threshold_shift_of_all_cells_V": {"mean": -0.09, "standard_error": 0.071, "cells": 122, "mean_from_the_stack_with_no_layer": 0.162}, "r2SCAN": {"vacuum_step_hafnia_less_silica_eV": -1.817, "slab_gap_eV": 3.329, "highest_filled_state_shares": {"O": 0.92, "Si": 0.0, "Hf": 0.02, "Sn": 0.02, "Lu": 0.05}, "lowest_empty_state_shares": {"O": 0.61, "Si": 0.02, "Hf": 0.04, "Sn": 0.32, "Lu": 0.01}, "threshold_shift_V": 0.232, "largest_force_left_eV_per_angstrom": 0.122, "dopants": {"Lu": {"effective_coordination_number": 6.33, "oxygen_bond_angstrom": 2.279, "share_of_its_oxygens_on_Si": 0.29, "share_of_its_oxygens_on_Hf": 0.71}, "Sn": {"effective_coordination_number": 4.48, "oxygen_bond_angstrom": 1.998, "share_of_its_oxygens_on_Si": 0.5, "share_of_its_oxygens_on_Hf": 0.32}}, "Si_O_Si_bridges": 41, "oxygens_on_one_Si": 15, "O_O_bonds": 0}, "structure_from_the_learned_potentials": {"cell_angstrom": [10.5, 10.5, 29.0], "elements": "O O Si O O O O Si O O O Si O O O Si O Si Si O O O O O O O Si O Si Si O O O Si O O Si O Si O Si O O O O Si O O Si O Si O O O O Si O O Si O O Si Si O O Si Si O Si Si O O O Hf O Hf O Hf Hf Hf Hf Hf O O O O O Hf O O O O O O O Hf O Hf O Hf O Hf O O Hf O Hf O Hf O O O Hf O O O O Hf O O O O O Hf O Hf Hf O O O Hf O Hf O O O O Hf O Hf O O O O O O O Sn O O Lu O Sn O Lu Sn Sn O O O Sn O O O Sn O O", "tags": "01110110011110011111010011011001010100000110011000001100011110110000110111122212122222121112121122212221112212111122212212121121121111112222212111111111111111111111111", "positions_angstrom": [[8.967, 6.445, 8.135], [7.72, 1.286, 12.653], [0.634, 2.013, 10.779], [4.617, 6.779, 9.748], [9.405, 0.626, 8.021], [2.579, 7.073, 11.947], [9.17, 5.051, 10.254], [9.169, 3.607, 6.266], [5.308, 5.463, 5.307], [4.431, 5.32, 11.91], [6.6, 4.776, 10.643], [4.089, 6.797, 11.321], [1.57, 9.114, 13.661], [7.286, 8.563, 7.898], [1.901, 3.538, 7.548], [9.132, 10.307, 16.872], [8.689, 10.445, 10.555], [2.001, 4.282, 8.949], [9.799, 10.333, 9.378], [3.279, 9.5, 9.843], [4.008, 9.13, 7.388], [3.6, 4.638, 9.069], [6.119, 5.39, 7.74], [0.86, 5.498, 8.808], [5.605, 0.024, 10.994], [6.08, 3.744, 13.098], [3.455, 10.267, 8.383], [7.057, 1.882, 10.048], [4.253, 9.637, 11.197], [6.698, 5.622, 6.188], [3.082, 10.198, 5.226], [0.642, 0.58, 9.936], [2.336, 0.606, 7.559], [8.227, 1.404, 11.09], [7.866, 4.524, 5.841], [9.079, 0.773, 15.43], [9.377, 0.523, 6.394], [7.292, 7.122, 5.832], [1.704, 3.716, 5.945], [3.676, 7.601, 5.092], [1.979, 0.696, 5.964], [3.511, 0.036, 12.267], [4.777, 8.202, 11.756], [3.804, 6.419, 7.272], [4.608, 0.813, 8.906], [10.102, 2.116, 15.176], [4.862, 2.751, 10.925], [8.884, 2.026, 5.942], [8.414, 7.812, 8.809], [9.402, 3.874, 7.851], [4.685, 5.792, 8.463], [0.396, 0.261, 5.816], [1.446, 3.226, 10.052], [8.015, 6.34, 15.187], [2.661, 4.949, 5.382], [9.754, 5.168, 8.756], [0.123, 4.007, 5.584], [0.965, 1.357, 14.839], [5.491, 4.104, 11.637], [8.875, 9.033, 13.476], [7.704, 7.264, 10.168], [7.172, 8.71, 6.265], [7.864, 5.788, 10.875], [1.306, 1.824, 12.209], [8.358, 9.813, 5.896], [4.127, 9.036, 5.771], [3.829, 6.07, 5.689], [2.122, 2.226, 5.388], [1.729, 7.49, 13.281], [5.49, 1.419, 10.163], [5.762, 9.239, 5.599], [9.746, 8.744, 9.034], [9.219, 3.026, 14.148], [5.145, 10.271, 15.97], [8.996, 4.207, 18.318], [3.791, 9.353, 22.373], [0.29, 5.472, 23.853], [2.038, 1.516, 23.477], [0.394, 8.4, 18.546], [7.287, 4.109, 22.383], [5.502, 5.792, 19.798], [2.04, 6.768, 23.481], [9.03, 5.519, 21.902], [7.292, 7.917, 23.908], [9.027, 0.268, 21.89], [0.289, 7.914, 23.904], [1.97, 1.872, 18.153], [0.289, 4.106, 22.379], [7.196, 9.627, 20.182], [0.277, 6.851, 19.829], [3.829, 1.646, 19.911], [5.542, 8.238, 22.092], [7.974, 6.009, 12.446], [2.038, 5.518, 21.898], [5.568, 7.199, 18.27], [3.864, 8.377, 18.496], [7.287, 2.664, 23.906], [7.289, 9.355, 22.374], [9.036, 2.992, 22.09], [8.97, 5.691, 19.803], [9.038, 8.238, 22.089], [0.288, 9.354, 22.375], [7.284, 0.222, 23.848], [0.258, 4.319, 20.248], [7.234, 8.339, 18.497], [5.51, 9.758, 18.159], [9.035, 1.518, 23.476], [5.538, 2.992, 22.092], [2.108, 0.574, 19.76], [5.541, 5.521, 21.9], [3.701, 4.402, 20.177], [3.849, 9.621, 20.191], [7.044, 3.184, 18.338], [5.574, 4.475, 18.312], [3.791, 0.219, 23.846], [2.041, 2.989, 22.087], [0.29, 2.662, 23.899], [9.033, 0.46, 19.844], [5.536, 0.269, 21.888], [3.79, 7.913, 23.904], [5.942, 9.31, 14.501], [2.039, 8.239, 22.089], [2.09, 9.607, 18.276], [5.541, 6.768, 23.486], [3.641, 6.887, 19.873], [0.322, 2.959, 18.45], [5.537, 1.515, 23.476], [7.365, 1.681, 19.755], [7.33, 6.919, 20.041], [0.281, 0.221, 23.846], [5.524, 0.6, 19.71], [7.271, 4.364, 20.201], [1.997, 5.654, 19.819], [6.432, 1.304, 15.034], [1.685, 4.529, 18.171], [8.816, 6.81, 17.963], [7.286, 5.472, 23.864], [9.038, 6.769, 23.485], [3.786, 2.661, 23.906], [3.789, 4.105, 22.38], [2.036, 0.266, 21.894], [0.225, 1.623, 20.014], [3.789, 5.471, 23.855], [0.289, 6.827, 13.041], [7.493, 3.763, 16.287], [9.085, 9.352, 18.578], [10.485, 9.35, 16.619], [7.249, 2.99, 14.407], [0.4, 9.59, 20.231], [0.197, 5.863, 15.826], [3.732, 3.221, 18.149], [3.349, 0.276, 15.157], [8.98, 7.105, 13.691], [5.538, 1.868, 17.906], [2.056, 9.093, 15.84], [2.15, 0.597, 13.468], [8.974, 5.24, 16.496], [7.659, 9.598, 16.647], [10.377, 3.111, 16.427], [2.369, 7.065, 14.757], [2.09, 5.626, 16.255], [3.51, 4.359, 16.284], [9.305, 1.164, 17.876], [9.535, 2.366, 10.949], [7.573, 10.327, 14.082], [2.037, 7.193, 17.679], [4.009, 8.673, 16.484]]}, "structure_after_r2SCAN": {"cell_angstrom": [10.5, 10.5, 29.0], "elements": "O O Si O O O O Si O O O Si O O O Si O Si Si O O O O O O O Si O Si Si O O O Si O O Si O Si O Si O O O O Si O O Si O Si O O O O Si O O Si O O Si Si O O Si Si O Si Si O O O Hf O Hf O Hf Hf Hf Hf Hf O O O O O Hf O O O O O O O Hf O Hf O Hf O Hf O O Hf O Hf O Hf O O O Hf O O O O Hf O O O O O Hf O Hf Hf O O O Hf O Hf O O O O Hf O Hf O O O O O O O Sn O O Lu O Sn O Lu Sn Sn O O O Sn O O O Sn O O", "tags": "01110110011110011111010011011001010100000110011000001100011110110000110111122212122222121112121122212221112212111122212212121121121111112222212111111111111111111111111", "positions_angstrom": [[8.967, 6.445, 8.135], [7.566, 1.134, 12.568], [0.576, 2.033, 10.778], [4.586, 6.809, 9.726], [9.405, 0.626, 8.021], [2.446, 6.995, 11.842], [9.132, 5.006, 10.232], [9.169, 3.607, 6.266], [5.308, 5.463, 5.307], [4.35, 5.319, 11.846], [6.511, 4.772, 10.532], [3.988, 6.792, 11.27], [1.48, 9.097, 13.43], [7.286, 8.563, 7.898], [1.901, 3.538, 7.548], [8.683, 10.078, 16.607], [8.647, 10.402, 10.509], [1.989, 4.284, 8.946], [9.797, 10.316, 9.367], [3.232, 9.504, 9.827], [4.008, 9.13, 7.388], [3.586, 4.645, 9.075], [6.119, 5.39, 7.74], [0.86, 5.498, 8.808], [5.581, -0.014, 10.988], [5.967, 3.731, 12.994], [3.455, 10.267, 8.383], [7.016, 1.862, 10.018], [4.189, 9.649, 11.178], [6.698, 5.622, 6.188], [3.082, 10.198, 5.226], [0.613, 0.575, 9.981], [2.336, 0.606, 7.559], [8.17, 1.346, 11.041], [7.866, 4.524, 5.841], [8.71, 0.593, 15.211], [9.377, 0.523, 6.394], [7.292, 7.122, 5.832], [1.704, 3.716, 5.945], [3.676, 7.601, 5.092], [1.979, 0.696, 5.964], [3.479, 0.169, 12.172], [4.62, 8.205, 11.768], [3.804, 6.419, 7.272], [4.608, 0.813, 8.906], [9.813, 1.845, 14.968], [4.794, 2.734, 10.855], [8.884, 2.026, 5.942], [8.414, 7.812, 8.809], [9.402, 3.874, 7.851], [4.685, 5.792, 8.463], [0.396, 0.261, 5.816], [1.387, 3.226, 10.03], [7.714, 6.174, 15.118], [2.661, 4.949, 5.382], [9.754, 5.168, 8.756], [0.123, 4.007, 5.584], [0.637, 0.968, 14.706], [5.403, 4.109, 11.537], [8.535, 8.809, 13.406], [7.7, 7.242, 10.163], [7.172, 8.71, 6.265], [7.808, 5.738, 10.82], [1.237, 1.924, 12.232], [8.358, 9.813, 5.896], [4.127, 9.036, 5.771], [3.829, 6.07, 5.689], [2.122, 2.226, 5.388], [1.537, 7.466, 13.114], [5.458, 1.399, 10.162], [5.762, 9.239, 5.599], [9.758, 8.731, 9.023], [9.042, 2.852, 13.945], [4.865, 10.126, 15.892], [8.564, 3.882, 18.063], [3.332, 8.957, 22.108], [-0.17, 5.076, 23.588], [1.579, 1.121, 23.211], [-0.132, 7.992, 18.282], [6.827, 3.713, 22.118], [5.05, 5.362, 19.51], [1.58, 6.373, 23.216], [8.57, 5.123, 21.636], [6.832, 7.521, 23.642], [8.567, -0.127, 21.625], [-0.171, 7.519, 23.638], [1.499, 1.471, 17.886], [-0.171, 3.71, 22.113], [6.788, 9.224, 19.966], [-0.143, 6.49, 19.638], [3.396, 1.257, 19.572], [5.082, 7.843, 21.827], [7.877, 5.842, 12.402], [1.578, 5.122, 21.632], [5.118, 6.805, 17.992], [3.424, 8.014, 18.248], [6.827, 2.268, 23.64], [6.829, 8.959, 22.108], [8.576, 2.597, 21.824], [8.564, 5.32, 19.564], [8.578, 7.843, 21.824], [-0.172, 8.958, 22.109], [6.824, -0.174, 23.582], [-0.203, 3.944, 19.988], [6.798, 7.95, 18.286], [5.162, 9.34, 17.998], [8.575, 1.122, 23.21], [5.078, 2.596, 21.826], [1.644, 0.189, 19.498], [5.081, 5.125, 21.634], [3.272, 4.012, 19.889], [3.389, 9.244, 19.933], [6.637, 2.769, 18.013], [5.143, 4.029, 18.019], [3.331, -0.177, 23.581], [1.581, 2.594, 21.821], [-0.17, 2.266, 23.633], [8.585, 0.097, 19.594], [5.076, -0.126, 21.622], [3.33, 7.518, 23.638], [5.447, 9.127, 14.313], [1.58, 7.843, 21.824], [1.585, 9.218, 18.054], [5.081, 6.372, 23.221], [3.243, 6.509, 19.65], [-0.106, 2.618, 18.246], [5.077, 1.119, 23.211], [6.88, 1.296, 19.483], [6.886, 6.529, 19.75], [-0.179, -0.174, 23.581], [5.083, 0.216, 19.489], [6.831, 3.975, 19.924], [1.587, 5.309, 19.538], [6.069, 1.078, 14.748], [1.289, 4.136, 17.933], [8.547, 6.516, 17.765], [6.826, 5.076, 23.598], [8.578, 6.374, 23.22], [3.326, 2.266, 23.64], [3.33, 3.71, 22.115], [1.576, -0.129, 21.628], [-0.213, 1.239, 19.786], [3.329, 5.076, 23.59], [0.074, 6.881, 12.807], [7.162, 3.422, 16.012], [8.588, 9.072, 18.244], [10.024, 9.102, 16.356], [7.063, 2.649, 14.108], [-0.136, 9.194, 19.962], [-0.195, 5.586, 15.474], [3.265, 2.847, 17.786], [3.108, 0.349, 15.109], [8.845, 6.901, 13.696], [5.132, 1.412, 17.492], [1.628, 9.247, 15.668], [2.068, 0.591, 13.362], [8.642, 4.864, 16.236], [7.19, 9.445, 16.311], [10.044, 2.849, 16.226], [1.988, 7.009, 14.651], [1.711, 5.44, 15.955], [3.045, 4.086, 15.973], [8.816, 0.92, 17.658], [9.466, 2.321, 10.963], [7.131, 10.022, 13.881], [1.619, 6.752, 17.569], [3.523, 8.61, 16.318]]}, "run_times": ["melt and quench of 2 cells with the learned potential PET-MAD, 64 runs (167 atoms): 2,305 to 6,877 s each on 4 vCPUs (AMD EPYC, Intel Xeon).", "r²SCAN relaxation, 128 runs (167 atoms): 154 to 1,148 s each on 16 vCPUs (AMD EPYC, Intel Xeon).", "HSE06 single point, 4 runs (167 atoms): 559 to 958 s each on 16 vCPUs (AMD EPYC, Intel Xeon)."]}